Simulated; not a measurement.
{"formula": "CaRhTeO6", "space_group": "P312", "property": "phonon spectrum", "method": {"name": "harmonic phonons by finite displacements in r²SCAN", "program": "The DFT code for the forces and phonopy 4.13 for the dynamical matrices, with our own scripts for the force constants, their interpolation and the sums", "known_error": "In our tests of r²SCAN on magnetic insulators, mostly with a U, the highest optical frequency at Γ, without any longitudinal shift, was typically 1% from the measured one and at worst 35% (17 crystals), and the entropy, which lacks the spins' part, up to 22% too low (4). Those tests had phonopy's usual interpolation, and not this one, which hasn't been tested against measurement. It's least sure for the softest sound waves, which it can make too stiff or too soft, and so for the displacements, above all in layers, chains or molecules."}, "notes": ["The force constants are from frozen waves at 6 distinct wavevectors, on a superlattice that is at least 10 Å across.", "Its magnetic state has less symmetry than its space group, as has any distortion that comes with it, which can split modes, and where it makes two kinds of one named point, the softer is listed.", "The sums over the modes are given whether or not the crystal survives to each temperature, and leave out anharmonicity, thermal expansion and the spins' part.", "An instability between the calculated wavevectors could be missed, as could a weak one to a uniform strain.", "The Debye temperature is that of a Debye spectrum with the same mean frequency, and can lie far from the usual one, which rests on the sound waves.", "The values leave out spin–orbit coupling.", "The remaining notes are on the crystal's structure and ground state.", "The magnetic orders were compared without spin–orbit coupling, which is strong on Rh, and can change which is lowest.", "r²SCAN can choose the wrong magnetic order, or give one to a crystal that really has none."], "caution": "Some of these results are doubtful; see the notes after them.", "values": {"has_imaginary_modes": false, "highest_frequency_cm-1": 703, "optical_frequencies_at_gamma_cm-1": [174, 192, 194, 199, 237, 239, 267, 287, 304, 322, 340, 341, 471, 482, 518, 538, 550, 567, 592, 614, 633, 669, 677, 680], "frequencies_at_zone_boundary_cm-1": {"A": [71, 71, 103, 170, 177, 188, 215, 219, 241, 268, 295, 296, 324, 342, 343, 478, 491, 516, 544, 546, 568, 595, 602, 661, 664, 677, 703], "M": [76, 108, 115, 167, 168, 202, 205, 232, 238, 248, 268, 303, 308, 328, 356, 489, 520, 530, 534, 556, 570, 591, 621, 633, 668, 672, 699], "L": [76, 84, 131, 173, 177, 180, 213, 219, 227, 264, 280, 293, 301, 331, 365, 493, 512, 520, 547, 548, 567, 608, 612, 643, 666, 678, 682]}, "dispersion_cm-1": {"(ζ, 0, 0)": {"ζ = 0": [0, 0, 0, 174, 192, 194, 199, 237, 239, 267, 287, 304, 322, 340, 341, 471, 482, 518, 538, 549, 567, 592, 614, 633, 669, 677, 680], "ζ = 1/4*": [51, 67, 129, 147, 184, 189, 194, 229, 237, 270, 294, 298, 311, 336, 348, 482, 508, 519, 535, 552, 567, 592, 624, 627, 670, 671, 690], "ζ = 1/2": [76, 108, 115, 167, 168, 202, 205, 232, 238, 248, 268, 303, 308, 328, 356, 489, 520, 530, 534, 556, 570, 591, 621, 633, 668, 672, 699]}, "(ζ, ζ, 0)": {"ζ = 0": [0, 0, 0, 174, 192, 194, 199, 237, 239, 267, 287, 304, 322, 340, 341, 471, 482, 518, 538, 549, 567, 592, 614, 633, 669, 677, 680], "ζ = 1/3*": [105, 112, 134, 147, 158, 199, 211, 221, 232, 266, 286, 300, 313, 325, 358, 492, 498, 524, 547, 567, 577, 605, 617, 628, 664, 674, 694], "ζ = 1/2": [79, 112, 117, 161, 170, 197, 202, 232, 238, 261, 281, 286, 305, 345, 363, 487, 493, 525, 550, 569, 583, 602, 618, 629, 663, 675, 688]}, "(0, 0, ζ)": {"ζ = 0": [0, 0, 0, 174, 192, 194, 199, 237, 239, 267, 287, 304, 322, 340, 341, 471, 482, 518, 538, 549, 567, 592, 614, 633, 669, 677, 680], "ζ = 1/4*": [48, 49, 72, 178, 188, 189, 215, 225, 228, 270, 290, 304, 323, 338, 345, 475, 487, 517, 540, 548, 568, 594, 606, 649, 667, 678, 690], "ζ = 1/2": [71, 71, 103, 170, 177, 188, 215, 219, 241, 268, 295, 296, 324, 342, 343, 478, 491, 516, 544, 546, 568, 595, 602, 661, 664, 677, 703]}}, "density_of_states": {"bin_width_cm-1": 40, "percent_of_modes": [0, 3, 6, 5, 10, 10, 6, 9, 6, 2, 0, 0, 9, 7, 8, 8, 9, 4]}, "mean_frequency_cm-1": 385, "mean_frequency_by_element_cm-1": {"Ca": 198, "Rh": 270, "Te": 239, "O": 459}, "debye_temperature_of_the_mean_frequency_K": 738, "widest_gap_cm-1": 101, "branch_groups": [{"branches": 15, "range_cm-1": [0, 370], "kinetic_energy_percent": {"O": 46, "Ca": 20, "Te": 18, "Rh": 16}}, {"branches": 12, "range_cm-1": [471, 703], "kinetic_energy_percent": {"O": 92}}], "zero_point_energy_meV_per_atom": 71.6, "vibrational_free_energy_meV_per_atom": {"50 K": 71, "100 K": 70, "200 K": 62, "298 K": 48, "600 K": -32, "1000 K": -193}, "vibrational_entropy_J_per_K_mol_atoms": {"50 K": 1.0, "100 K": 4.0, "200 K": 11.1, "298 K": 17.6, "600 K": 32.3, "1000 K": 44.4}, "isochoric_heat_capacity_J_per_K_mol_atoms": {"50 K": 2.3, "100 K": 6.9, "200 K": 14.1, "298 K": 18.4, "600 K": 22.9, "1000 K": 24.2}, "isochoric_specific_heat_at_298_K_J_per_g_K": 0.451, "mean_on_site_force_constant_N_per_m": {"Ca": 100, "Rh": 602, "Te": 638, "O": 229}, "rms_displacement_along_one_axis_at_298_K_Å": {"Ca": 0.082, "Rh": 0.061, "Te": 0.061, "O": 0.083}, "rms_displacement_along_one_axis_at_0_K_Å": {"Ca": 0.048, "Rh": 0.031, "Te": 0.029, "O": 0.055}, "rms_displacement_by_axis_at_298_K_Å": {"Ca": {"c": 0.075, "perpendicular to c": 0.085}, "Rh": {"c": 0.072, "perpendicular to c": 0.055}, "Te": {"c": 0.071, "perpendicular to c": 0.056}, "O": {"c": 0.089, "perpendicular to c": 0.081}}}, "structure": {"cell": {"a": 5.178, "c": 5.021}, "sites": [["Ca", "1a", 0, 0, 0], ["Rh", "1d", "1/3", "2/3", 0.5], ["Te", "1f", "2/3", "1/3", 0.5], ["O", "6l", 0.3694, 0.0073, 0.7133]], "relaxed_in": "r²SCAN", "starting_structure": "a calculated one, made by putting other elements into a structure from the Materials Project or the Crystallography Open Database and relaxing it with the learned potential PET-OMat"}, "ground_state": {"method": "r²SCAN", "program": "dft", "energy_above_hull_meV_per_atom": 15, "magnetic_order": "ferromagnetic", "kind_of_order_is_decided_in_this_method": false}, "notes_on_the_results": {"notes": ["For the interpolation, each force constant is shared among its pair's periodic images, with weights that fall as the seventh power of their distance, and the shares are then adjusted to meet Born and Huang's conditions of rotational invariance and zero stress. That leaves the modes at the superlattice's own wavevectors as they were calculated.", "With so small a gap the electrons are smeared by 0.15 eV, as a metal's are, which can put some of them across it.", "The band gap in r²SCAN is too small for Born charges, so the LO–TO splitting is left out near Γ, and the top of each band of modes may be too low. So may the highest frequency, and any gap between the bands may be too wide or not be real.", "The zone's boundary is listed only where a wave doubles the cell. The softest mode there has 41% of its kinetic energy on Te, 32% on Rh and 27% on O, and moves the atoms mostly perpendicular to c.", "The forces are those of its calculated ferromagnetic order at 0 K.", "The dispersion's lines are in the reciprocal axes of the conventional cell, and run from Γ up to the wave that doubles the primitive cell. A point with * is interpolated, which is least sure for the lowest branches, and can make a real mode imaginary, or an imaginary one real. The moments make some equivalent directions unlike. Each line is only one of those, and its indices don't say which. Without the LO–TO splitting, its longitudinal modes may be too low at ζ = 0, and any interpolated point is less sure.", "The remaining notes are on the crystal's structure and ground state.", "The magnetic order is undecided, since the lowest states are too close to rank with confidence.", "A distortion to a lower symmetry strains the crystal by up to 1.2% and shifts atoms by up to 0.05 Å, which is averaged out in the structure that is given.", "Without a U, the gap in r²SCAN of a compound with moments on an open d shell can be several times too narrow."]}, "run_times": {"this_property": ["r²SCAN single point, 128 runs (spin-polarised): from 16 s (9 atoms, 576 k-points) to 1.7 min (18 atoms, 288 k-points) on 16 vCPUs, summing to 96 min.", "phonopy, phonon spectrum and thermal properties from given force constants (9 atoms): 1 s on 4 vCPUs (AMD EPYC).", "phonopy, phonon spectrum and thermal properties from given force constants (9 atoms): 2 s on 1 vCPU (Intel Xeon).", "phonopy, phonon density of states from given force constants (9 atoms): 1 s on 1 vCPU (Intel Xeon).", "phonopy, phonon dispersion from given force constants (9 atoms): 1 s on 1 vCPU (Intel Xeon).", "Together these used 26 vCPU-hours."]}}